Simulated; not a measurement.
{"formula": "TiAgSn", "space_group": "P6_3/mmc", "property": "relaxed structure and formation energy", "method": {"name": "r²SCAN", "program": "dft", "known_error": "On alloys and other crystals with few anions or none in our tests, it missed measured formation enthalpies by 0.05 eV per atom and volumes by 1.5% on average. Its competing phases and elements may have used any of our builds. Put on one zero, their energies agreed within 0.13 meV per atom in nine of ten, but about one magnetic run in fifty ended in another state."}, "notes": ["The values with spin–orbit coupling rest on a further run, with no atom moved and the spins started along c. All the others leave it out.", "The hull is built from a list of measured and predicted phases of these elements, in the same method. Most of those were relaxed by a learned potential and then loosely by DFT, which in a few left the potential's cell as it was.", "In our tests the cohesive energies of 22 transition metals missed by 0.4 eV per atom on average, and a compound carries its elements' errors in proportion.", "The states at the Fermi level are averaged over about 0.1 eV.", "The formation energy is relative to ω-Ti (lower in r²SCAN than its usual form), fcc Ag and grey Sn.", "Our list of phases has no other structure of this formula, so none was compared.", "r²SCAN puts grey tin, the reference for Sn, about 0.1 eV per atom too far below white tin, the metal (against the real difference in Mehl et al., arXiv:2010.07168). So a metal's formation energy can be about 0.1 eV too high for each Sn atom, as our fit to measured intermetallics also finds, with a wide scatter. That changes its energy above the hull only where elemental Sn is a competing phase."], "caution": "Some of these results are doubtful; see the notes after them.", "structure": {"cell": {"a": 4.652, "c": 6.097}, "sites": [["Ti", "2a", 0, 0, 0], ["Ag", "2c", "1/3", "2/3", 0.25], ["Sn", "2d", "1/3", "2/3", 0.75]], "relaxed_in": "r²SCAN", "before_relaxation": {"source": "a guess, made by putting other elements into a known structure and scaling its cell", "space_group": "P6_3mc", "cell": {"a": 4.56, "c": 6.24}, "sites": [["Ti", "2a", 0, 0, 0], ["Ag", "2b", "1/3", "2/3", 0.2188], ["Sn", "2b", "1/3", "2/3", 0.7551]]}}, "values": {"formation_energy_eV_per_atom": -0.076, "energy_above_hull_meV_per_atom": 169, "cohesive_energy_eV_per_atom": 3.68, "band_gap_eV": 0.0, "states_at_fermi_level_per_eV_per_atom": 0.45, "unenhanced_sommerfeld_coefficient_mJ_per_K2_per_mol_of_atoms": 1.07, "density_g_per_cm3": 7.98, "volume_Å3_per_atom": 19.04, "magnetic_order": "antiferromagnetic", "kind_of_order_is_decided_in_this_method": true, "net_moment_μB_per_formula_unit": 0.0, "formation_energy_with_spin_orbit_eV_per_atom": -0.077, "band_gap_with_spin_orbit_eV": 0.0, "states_at_fermi_level_with_spin_orbit_per_eV_per_atom": 0.46, "dimensions_of_bonding": 3, "is_polar": false, "nearest_neighbours_Å": {"Ag–Sn": 2.69, "Ti–Ti": 3.05}, "neighbours": {"Ti": "2 Ti at 3.05 Å, 6 Ag at 3.09 Å and 6 Sn at 3.09 Å", "Ag": "5 Sn (3 at 2.69 and 2 at 3.05 Å) and 6 Ti at 3.09 Å", "Sn": "5 Ag (3 at 2.69 and 2 at 3.05 Å) and 6 Ti at 3.09 Å"}, "lowest_mixture_of_other_formulas": [{"formula": "Ti6Sn5", "space_group": "P6_3/mmc", "share_of_atoms": 0.458, "formation_energy_eV_per_atom": -0.397, "structure_is_from": "the Materials Project"}, {"formula": "Ag", "share_of_atoms": 0.333}, {"formula": "Ti2Sn3", "space_group": "Cmce", "share_of_atoms": 0.208, "formation_energy_eV_per_atom": -0.303, "structure_is_from": "the Materials Project"}], "energy_above_that_mixture_meV_per_atom": 169}, "notes_on_the_results": {"notes": ["DFT reaches this structure both by itself and after a learned potential has taken the relaxation's first steps. No distortion of lower symmetry was looked for, except any that an order of spins or orbitals brings, so the crystal may be unstable against one.", "The crystal's relaxation began in space group P6_3mc with 6 atoms in the primitive cell, and ended within 0.03 Å of the higher symmetry of space group P6_3/mmc.", "The relaxed crystal is itself among the listed phases, one built by analogy.", "Only some starts reach its moments, and DFT often gives such a metal moments that the real one lacks, so this one's may not be real.", "In its magnetic order, a distortion shifts atoms by up to 0.01 Å, which is averaged out in the structure that is given."]}, "run_times": {"relaxation_and_ground_state": ["The learned potential PET-MAD, first guess at the structure, which DFT may not use (6 atoms): 13 s on 4 vCPUs (AMD EPYC).", "r²SCAN single point, 9 runs: from 8 s (6 atoms, 384 k-points, light settings) to 25 s (12 atoms, 192 k-points, spin-polarised, light settings) on 4 vCPUs (AMD EPYC), summing to 2.0 min.", "r²SCAN single point, 3 runs (12 atoms, 192 k-points, spin-polarised, light settings): 14 to 17 s each on 16 vCPUs (AMD EPYC), summing to 47 s.", "r²SCAN relaxation, 5 runs (6 atoms): from 9 s (180 k-points, 4 steps) to 31 s (384 k-points, spin-polarised, 6 steps) on 4 vCPUs (AMD EPYC), summing to 97 s.", "r²SCAN relaxation, 7 runs: from 9 s (6 atoms, 968 k-points, 4 steps) to 48 s (12 atoms, 378 k-points, spin-polarised, 4 steps) on 16 vCPUs (AMD EPYC), summing to 3.4 min.", "r²SCAN single point with band energies (12 atoms, 378 k-points, bands at 198 k-points, spin-polarised): 68 s on 16 vCPUs (AMD EPYC).", "r²SCAN single point with density of states (12 atoms, 108 k-points, 864-point k-mesh for the density of states, spin-polarised): 31 s on 16 vCPUs (AMD EPYC).", "r²SCAN+SOC single point with density of states (12 atoms, 108 k-points, 864-point k-mesh for the density of states): 77 s on 16 vCPUs (AMD EPYC).", "Together these used 2.2 vCPU-hours."]}}